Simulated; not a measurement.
{"formula": "ZrFe6Ge6", "space_group": "P6/mmm", "property": "relaxed structure and formation energy", "method": {"name": "r²SCAN", "program": "dft", "known_error": "On magnetic metals in our tests, it missed measured formation enthalpies by 0.08 eV per atom and volumes by 2% on average. Its competing phases and elements may have used one too. Put on one zero, their energies agreed within 0.13 meV per atom in nine of ten, but about one magnetic run in fifty ended in another state."}, "notes": ["A learned potential took the relaxation's first steps, and DFT finished it. No distortion of lower symmetry was looked for, except any that an order of spins or orbitals brings, so the crystal may be unstable against one.", "The hull is built from a list of measured and predicted phases of these elements, in the same method. Most of those were relaxed by a learned potential and then loosely by DFT, which in a few left the potential's cell as it was.", "In our tests the cohesive energies of 22 transition metals missed by 0.4 eV per atom on average, and a compound carries its elements' errors in proportion.", "A label such as Ge1 counts that element's sites, in the structure's order.", "The formation energy is relative to ω-Zr (lower in r²SCAN than its usual form), ferromagnetic bcc Fe and diamond Ge.", "Our list of phases has no other structure of this formula, so none was compared.", "r²SCAN puts the magnetic metals Cr, Fe and Co too low in energy beside many of their compounds, so one that has been made can seem unstable, most of all where that element is among its competing phases. In our tests, the formation energies of CoSb, Co₂P, Zr₂Co, HfCo₂, FeGe, FeSi and Cr₃Si lay about 0.1 to 0.2 eV per atom above measured ones, but those of Pt's alloys with Cr or Fe (CrPt₃, FePt, FePt₃ and Fe₃Pt) lay about as far below.", "r²SCAN can give a metal moments that are too large, or that the real one lacks, and can choose the wrong order."], "caution": "Some of these results are doubtful; see the notes after them.", "values": {"formation_energy_eV_per_atom": -0.206, "energy_above_hull_meV_per_atom": 0, "cohesive_energy_eV_per_atom": 4.59, "band_gap_eV": 0.0, "states_at_fermi_level_per_eV_per_atom": 0.19, "unenhanced_sommerfeld_coefficient_mJ_per_K2_per_mol_of_atoms": 0.45, "density_g_per_cm3": 7.92, "volume_Å3_per_atom": 13.9, "magnetic_order": "antiferromagnetic", "kind_of_order_is_decided_in_this_method": true, "net_moment_μB_per_formula_unit": 0.0, "dimensions_of_bonding": 3, "is_polar": false, "nearest_neighbours_Å": {"Fe–Ge": 2.5, "Ge–Ge": 2.61, "Zr–Ge": 2.75}, "neighbours": {"Zr": "8 Ge (2 at 2.75 and 6 at 2.93 Å) and 12 Fe at 3.25 Å", "Fe": "6 Ge (4 at 2.50 and 2 at 2.64 Å), 4 Fe at 2.54 Å and 2 Zr at 3.25 Å [distorted icosahedron]", "Ge1": "6 Fe at 2.50 Å, 3 Ge at 2.93 Å and 3 Zr at 2.93 Å", "Ge2": "6 Fe at 2.50 Å and 3 Ge at 2.93 Å", "Ge3": "1 Ge at 2.61 Å, 6 Fe at 2.64 Å and 1 Zr at 2.75 Å"}, "lowest_mixture_of_other_formulas": [{"formula": "Fe3Ge", "space_group": "Pm-3m", "share_of_atoms": 0.615, "formation_energy_eV_per_atom": -0.075, "structure_is_from": "the Materials Project"}, {"formula": "ZrGe2", "space_group": "Cmcm", "share_of_atoms": 0.231, "formation_energy_eV_per_atom": -0.625, "structure_is_from": "the Materials Project"}, {"formula": "Ge", "share_of_atoms": 0.154}], "energy_above_that_mixture_meV_per_atom": -15}, "measured": ["The measured magnetic order is antiferromagnetic, in an A-type pattern (quoted by Minch et al., arXiv:2608.05469, 2026).", "A real order can be non-collinear, or repeat over a longer distance than any of the few arrangements that are calculated.", "Measured: volume 13.59 Å³/atom (diffraction)."], "structure": {"cell": {"a": 5.071, "c": 8.113}, "sites": [["Zr", "1a", 0, 0, 0], ["Fe", "6i", 0.5, 0, 0.2504], ["Ge", "2c", "1/3", "2/3", 0], ["Ge", "2d", "1/3", "2/3", 0.5], ["Ge", "2e", 0, 0, 0.339]], "relaxed_in": "r²SCAN", "before_relaxation": {"source": "a calculated one from the Materials Project", "space_group": "P6/mmm", "cell": {"a": 5.062, "c": 8.165}, "sites": [["Zr", "1a", 0, 0, 0], ["Fe", "6i", 0.5, 0, 0.2496], ["Ge", "2c", "1/3", "2/3", 0], ["Ge", "2d", "1/3", "2/3", 0.5], ["Ge", "2e", 0, 0, 0.343]]}}, "notes_on_the_results": {"notes": ["The states at the Fermi level are averaged over about 0.1 eV. Its bands overlap so little that this average may be what gives it most of them, so they and the Sommerfeld coefficient are only rough.", "The relaxed crystal is itself among the listed phases, one from the Materials Project, and the Materials Project or the COD lists a sample in its space group.", "It has no gap, as the valence and conduction bands overlap, by at least 0.15 eV."]}, "run_times": {"relaxation_and_ground_state": ["r²SCAN single point, 5 runs (13 atoms): from 8 s (320 k-points, light settings) to 25 s (320 k-points, spin-polarised, light settings) on 4 vCPUs (AMD EPYC), summing to 78 s.", "r²SCAN single point, 14 runs (spin-polarised): from 9 s (26 atoms, 192 k-points, light settings) to 73 s (26 atoms, 256 k-points, light settings) on 16 vCPUs, summing to 5.2 min.", "r²SCAN relaxation, 3 runs (spin-polarised): from 16 s (13 atoms, 320 k-points, 5 steps) to 82 s (26 atoms, 192 k-points, 7 steps) on 16 vCPUs (AMD EPYC), summing to 1.9 min.", "r²SCAN single point with band energies, 4 runs (13 atoms, 600 k-points, spin-polarised): from 20 s (bands at 20 k-points) to 70 s (bands at 328 k-points) on 16 vCPUs, summing to 2.5 min.", "Together these used 2.6 vCPU-hours."]}}